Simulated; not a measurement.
{"film": "amorphous In–Ga–Zn oxide (In:Ga:Zn = 2:1:3)", "defect": "an oxygen vacancy", "series": "Oxygen vacancies in amorphous In–Ga–Zn oxide (In:Ga:Zn = 2:1:3), from site to site", "method": "Plane-wave PAW DFT in our DFT code, at the one k-point (¼, ¼, ¼) and at the film's own fixed lattice. r²SCAN found the structures, with the middle of a smooth cutoff at 330 eV in the searches and then at 540 eV. HSE06, DD-PBE0 and HISS are single points at those structures, at 510 eV. DD-PBE0 has 1/ε∞ = 0.26 of exact exchange, by the film's calculated ε∞, and HISS is a double range-separated hybrid. An even number of electrons was relaxed without spin, and then tested for a lower magnetic state in r²SCAN, but in the hybrids only at saddles with a narrow gap. \"HSE06, relaxed\" is no single point, but has each structure converged again in HSE06. At each charge DFT relaxed starting structures about the site, and for a full shell that stayed there a learned potential proposed more. The lowest form at the site was taken, which needn't be the lowest in the cell. Where hops were searched, it then settled, step by step, into any lower minimum that it reaches with its electrons kept, either over less than 0.2 eV or, if that minimum is no hop away, by a way no higher than its lowest hop. Values are for the settled form unless they say otherwise. A vacancy lies at that O site of the perfect film which is left over when all O are matched to those by the least movement, so it can move while trapped electrons stay on some of the same metals. An ionised one often settles at another site, and its main level then includes that move. Annealing, which wasn't done, would let an ionised one find lower sites and the glass close up further about it, and so raise its levels. A formation energy has the Fermi level at the conduction edge, counts O from ½O₂ and H from ½H₂ at rest, and has Kumagai and Oba's correction for a charge's images. A level (q/q′) is the Fermi level at which those charges tie. Levels are counted from the same method's conduction edge in the perfect cell, with its atoms at rest, so a negative one is in the gap and a positive one in the band. That edge is at Γ, from a 2×2×2 mesh. Electrons that spread over more than a quarter of the atoms are the band's, and give no value. Atoms' shares and charges, lengths and harmonic wavenumbers are r²SCAN's. A free energy adds the ideal gas and three modes for each atom that comes or goes, and no other change in the film's vibrations or edges. To see whether the glass itself had relaxed, each full shell's form was undone, with any missing O put back in the best of up to 25 holes. A form one hop away wasn't, and may include such a gain. It's the end of one of the lowest few hops, and others may end lower. In, Ga and Zn count as bonded to O within 2.65, 2.35 and 2.5 Å, and to H within 2.45, 2.2 and 2.25. A bond to O is broken or made if it passes that by 0.15 Å on both sides. Coordinates are in Å from the O, the vacant site, the H or the middle of two H.", "film's_making": "The film is modelled by 7 cubic, periodic and stoichiometric cells of 162 atoms, with no surface and no hydrogen of their own. A learned potential cooled each from a melt, at 10 K/ps from 1,900 to 700 K, at no pressure. 3 more of this film's cells were dropped for beginning to crystallise. r²SCAN relaxed the cells to zero pressure, though a cube keeps a shear stress of about 1 GPa, and aged them: it put a vacancy (neutral, and +2) or a proton at each O, or a hydride beside each metal atom, relaxed, undid that and relaxed again, and kept any form that was over 0.04 eV lower with no O–O or metal–metal bond. A wider search can still find lower ones. A sputtered or ALD film isn't made so, and its structure may differ.", "known_errors": "At 34 sites r²SCAN's search was repeated with twice the effort and another seed. Of their 60 forms, 49 kept their energy within 0.05 eV. Seven came out lower, by up to 0.4 eV (about 30% of r²SCAN's gap), and four higher, by up to 0.75. Forms in five compositions were relaxed again in cells eight times as large, in r²SCAN at the lower cutoff and with no new search. Some bare vacancies then gave their electrons to the band, and fell by 0.4 to 1.5 eV (30% of r²SCAN's gap or more), so the small cell can hold forms that a film wouldn't. They were all three neutral ones whose filled level lay within 0.3 eV of the conduction edge, three of 13 from there to 0.7, and seven of nine at +1 within 0.6, but none of 13 deeper forms. With electrons kept at the defect, 39 levels moved by 0.05 eV (root mean square; 4% of that gap), and 81 formation energies by 0.06, but 20 others, in which more than five atoms move over 0.5 Å, by 0.18 (15%). At the same structures, 16 r²SCAN levels differed in VASP by 0.04 eV, and 40 formation energies by 0.07 (root mean squares; 3 and 5% of the gap). From each method's conduction edge, 29 levels lay on average 0.57 eV higher in r²SCAN than in the RPA with G₀W₀'s edge, and 0.40 higher in HSE06 (19 and 14% of G₀W₀'s gap). DD-PBE0's and HISS's differed from the RPA's by 2 and 5% of it (root mean squares), though their gaps are 17% wider. Where the ionised vacancy barely stays at its site, how far it settles depends on the search. ", "lab_check": "We found no measured thermodynamic level or formation energy of this defect in an amorphous film, so those and their trends with composition are unchecked. In crystalline ZnO, each method makes the vacancy deep, with no stable +1 charge, as is observed. Its filled level's depth there was 32% (1.0 eV) less than its absorption peak's energy in HSE06, which misses our bar of 0.8 eV, and 9 to 11% less in DD-PBE0 and HISS. With no bar set, 53 neutral vacancies' filled levels in amorphous InGaZnO₄ were compared with the mean optical depths of states in two sorts of transistor, which were put down to vacancies only by comparison with DFT. On average HSE06's were 17 and 31% too shallow, DD-PBE0's 36 and 13% too deep, and HISS's within 15%. HSE06's gap of amorphous InGaZnO₄ is 21% under measured ones, and DD-PBE0's and HISS's are 8 to 9% over.", "cell": {"atoms": "In24 Ga12 Zn36 O90", "side_Å": 12.56, "film's_density_g/cm³": 6.06}, "site": "cell 1, site 112 (In2GaZn), an O that was chosen at random, apart from its cell's others", "that_O_in_the_perfect_film": {"its_metals_(and_how_many_O_each_has)": "Zn at 1.93 Å (3 O), Ga at 2.03 Å (5 O), In at 2.14 Å (5 O), In at 2.27 Å (6 O)", "Bader_charge_e": -1.29, "electron's_potential_energy_over_the_mean_at_O_eV": -0.45, "atoms_within_3.5_Å_xyz": "O 0.00 0.00 0.00; Zn 1.92 0.19 -0.07; Ga -1.07 0.28 1.70; In -1.24 0.90 -1.49; In -0.22 -2.25 -0.15; O -0.90 -1.59 1.84; O -2.17 1.61 0.91; O 0.16 1.19 2.68; O -1.15 -1.81 -2.01; O 2.41 -1.07 -1.42; O 0.35 0.57 -3.00; O -0.38 2.93 -1.40; O 3.07 1.09 1.08"}, "cell's_gap_eV": {"r²SCAN": 0.93, "HSE06": 2.02, "DD-PBE0": 2.81, "HISS": 2.91, "HSE06, relaxed": 2.08}, "calculated_static_permittivity_in_the_correction": 14.4, "charges": [{"charge": "+2", "starting_structures": "28, of which 2 went to another place or bonding", "film's_change": {"furthest_move": "O by 1.17 Å", "move_over_0.5_Å": "5 O, 4 Zn and 1 In", "bonds_broken": "2 In–O and 5 Zn–O", "bonds_made": "3 In–O and 6 Zn–O"}, "atoms_within_3.5_Å_xyz": "O 0.00 -0.93 1.49; In 0.17 -2.13 -0.27; Ga -1.30 0.29 1.84; O -1.22 -1.27 -1.49; In -1.51 0.90 -1.52; O -2.29 1.06 0.48; O 2.13 -1.07 -1.26; Zn 2.80 0.65 -0.53; O 0.19 0.65 -2.95; O -0.48 1.70 2.66; O -0.48 2.92 -1.34; Zn 1.97 0.64 2.71; Ga 1.87 -0.11 -2.87", "formation_energy_eV": {"r²SCAN": 2.95, "HSE06": 3.15, "DD-PBE0": 3.85, "HISS": 4.13, "HSE06, relaxed": 3.16}, "of_which_the_images'_correction_in_r²SCAN_eV": 0.32, "a_lower_form_one_hop_away": {"hop": "the vacancy moves", "barrier_in_r²SCAN_eV": 0.41, "formation_energy_eV": {"r²SCAN": 2.46, "HSE06": 2.58, "DD-PBE0": 3.28, "HISS": 3.5, "HSE06, relaxed": 2.62}}}, {"charge": "+1", "starting_structures": "8, of which 8 gave electrons to the conduction band", "no_form": "r²SCAN found none here, and the hybrids weren't tried."}, {"charge": "0", "starting_structures": "35, of which 8 gave electrons to the conduction band", "trapped_electrons": {"of_the_highest_filled_level": "In with 3 O has 30% (and gains 0.89 e)"}, "film's_change": {"furthest_move": "Zn by 1.21 Å", "move_over_0.5_Å": "2 Zn and 1 O", "bonds_broken": "1 In–O and 1 Zn–O", "bonds_made": "3 Zn–O"}, "atoms_within_3.5_Å_xyz": "In -1.01 0.82 -1.40; In -0.25 -2.19 -0.24; O -0.89 -1.39 1.70; Ga -1.37 0.40 1.90; O 2.37 -0.99 -1.37; O 0.04 1.26 2.63; Zn 2.90 0.71 -0.56; O -1.23 -1.88 -2.13; O -2.34 1.75 1.07; O 0.39 0.52 -3.08; O -0.28 2.99 -1.37; Zn 1.95 0.77 2.64; O 1.37 -3.12 0.79", "trapped_electrons'_Kohn–Sham_level_eV": {"r²SCAN": -0.35, "HSE06": -0.84, "DD-PBE0": -1.55, "HISS": -1.26, "HSE06, relaxed": -0.98}, "formation_energy_eV": {"r²SCAN": 3.58, "HSE06": 3.33, "DD-PBE0": 3.36, "HISS": 3.71, "HSE06, relaxed": 3.33}}], "level_(+2/0)_from_the_conduction_edge_eV": {"r²SCAN": 0.31, "HSE06": 0.09, "DD-PBE0": -0.24, "HISS": -0.21, "HSE06, relaxed": 0.09}, "that_level_with_the_lower_forms_one_hop_away_eV": {"r²SCAN": 0.56, "HSE06": 0.37, "DD-PBE0": 0.04, "HISS": 0.11, "HSE06, relaxed": 0.35}, "stable_charge_at_the_conduction_edge,_before_any_hop": {"r²SCAN": "+2", "HSE06": "+2", "DD-PBE0": "0", "HISS": "0", "HSE06, relaxed": "+2"}, "those_methods_agree_on_it": false, "repeats": [{"method": "Exact exchange with RPA correlation in our DFT code, on r²SCAN's orbitals, with a screening cutoff of 200 eV and at the same k-point and structures. The program warns of so coarse a mesh, but in one InGaZnO₄ cell a 2×2×2 one moved a level and two barriers by under 0.01 eV (about 1% of a barrier). The gap and the edge are G₀W₀'s, on r²SCAN, with a 2×2×2 mesh and a screening cutoff of 100 eV, and the images' correction is r²SCAN's.", "cell's_gap_eV": 2.38, "level_(+2/0)_from_the_conduction_edge_eV": -0.23}], "notes": ["At charge +2, the film doesn't go back once the defect is undone, but in r²SCAN stays 0.08 eV over where it began.", "At charge 0, the film doesn't go back once the defect is undone, but in r²SCAN stays 0.08 eV over where it began.", "In DD-PBE0 and HISS, the other charge is the stable one after that hop."], "note_on_the_runs": "A run of rough relaxations has up to four, with the time of all and the steps of the longest.", "run_times": ["rough r²SCAN relaxations of a search, in our DFT code, 24 runs (161 to 162 atoms): 81 to 536 s each on 8 vCPUs (AMD EPYC).", "relaxations with a learned potential, and not DFT, 2 runs (161 atoms): 6 to 7 s each on one shared H100.", "rough r²SCAN relaxations of a search, in our DFT code, 15 runs (161 to 162 atoms): 114 to 1,118 s each on 4 vCPUs (AMD EPYC, Intel Xeon).", "r²SCAN relaxation and single point, in our DFT code, 4 runs (161 to 162 atoms): 140 to 352 s each on 8 vCPUs (AMD EPYC, Intel Xeon).", "single points in HSE06, DD-PBE0, HISS, with the search for lower states, in our DFT code, 2 runs (161 atoms): 41 to 48 s each on one H100.", "HSE06 relaxation and single point, in our DFT code, 2 runs (161 atoms): 24 to 25 s each on one H100.", "the molecule O₂ in each method, in our DFT code (2 atoms): 46 s on one H200.", "r²SCAN force constants by finite differences, in our DFT code (162 atoms): 190 s on 8 vCPUs (AMD EPYC).", "single point with r²SCAN, then GW, in our DFT code (162 atoms): 39 s on one H100.", "single point with r²SCAN, then the RPA, in our DFT code, 2 runs (161 atoms): 81 to 90 s each on one H100.", "rough r²SCAN relaxations of a search, in our DFT code (162 atoms): 9 s on one H200.", "r²SCAN relaxation and single point, in our DFT code (162 atoms): 15 s on one H200.", "single points in HSE06, DD-PBE0, HISS, with the search for lower states, in our DFT code (162 atoms): 49 s on one H200.", "HSE06 relaxation and single point, in our DFT code (162 atoms): 23 s on one H200.", "single points in r²SCAN, HSE06, DD-PBE0, HISS, with the search for lower states, in our DFT code (162 atoms): 124 s on one H200.", "single points in HSE06, with the search for lower states, in our DFT code (162 atoms): 36 s on one H200."]}